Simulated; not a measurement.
{"material": "amorphous SiO₂/largely crystalline HfO₂ with an oxide layer of 75% Pa and 25% V", "family": "dipole layers between amorphous silica and largely crystalline hafnia", "design": {"dopant": "V", "codopant": "Pa", "share": 75}, "added_cations_1e14_per_cm2": {"Pa": 5.44, "V": 1.81}, "method": "Learned potentials made this structure. NEP89 quenched the two films, and PET-MAD relaxed them, and then, with every mass set to 25 u, melted the middle of the stack at 5000 K, held it at 3200 K for 4.5 ps, cooled it to 1400 K in 9 ps and then to 100 K, and relaxed it. r²SCAN at 500 eV (PAW, Γ point, dipole correction) then relaxed it for up to 12 steps, towards 0.12 eV/Å. Atoms tagged 0 stayed where the potentials put them, and those tagged 2 moved as one body. The undoped stacks' and crystalline oxides' values were calculated beforehand in the DFT code, with the same PAW files. A threshold shift is the vacuum step of a blank, which is the same stack with a layer of HfO₂, less this stack's.", "check_against_measurements": "This method missed its check: for six elements, differences between mean shifts were 0.32 V off, where 0.25 was allowed and predicting no change gives 0.44. That supports a large change's direction, and not its size. The other quantities are unchecked. No measured shift was compared for Pa. No measured shift was compared for V.", "limits": "There is no silicon channel, gate metal or fixed charge, and the layer was put at the interface by hand. The potentials have no explicit long-range electrostatics. PET-MAD's energies favour large dipoles more than r²SCAN's do, so it probably exaggerates differences between layers. The slab's free faces can set its gap. The melt's height is fixed by an assumed volume for each oxide, which the added thickness mostly repeats.", "note": "This is one small glass. Its step scatters from glass to glass by 0.6 to 1.2 V, depending on the layer, so only the mean of many is a prediction. A state's shares are as the DFT code divides it among the atoms, and another division would give other shares.", "zero_of_the_shifts": "The blank only adds HfO₂ to HfO₂, which should shift nothing, yet its vacuum step lies 0.26 ± 0.05 V from that of the stack with no layer, for an unknown cause. So the zero of these shifts is unsure by about that much, and those from the blank were mostly more negative than the measured ones.", "threshold_shift_of_all_cells_V": {"mean": -0.267, "standard_error": 0.06, "cells": 127, "mean_from_the_stack_with_no_layer": -0.001}, "r2SCAN": {"vacuum_step_hafnia_less_silica_eV": -1.223, "slab_gap_eV": 2.562, "highest_filled_state_shares": {"Si": 0.01, "O": 0.8, "Hf": 0.01, "Pa": 0.18, "V": 0.0}, "lowest_empty_state_shares": {"Si": 0.0, "O": 0.09, "Hf": 0.0, "Pa": 0.86, "V": 0.04}, "threshold_shift_V": -0.47, "largest_force_left_eV_per_angstrom": 0.105, "dopants": {"Pa": {"effective_coordination_number": 4.94, "oxygen_bond_angstrom": 2.133, "share_of_its_oxygens_on_Si": 0.5, "share_of_its_oxygens_on_Hf": 0.23}, "V": {"effective_coordination_number": 3.81, "oxygen_bond_angstrom": 1.711, "share_of_its_oxygens_on_Si": 0.25, "share_of_its_oxygens_on_Hf": 0.38}}, "Si_O_Si_bridges": 40, "oxygens_on_one_Si": 16, "O_O_bonds": 0}, "structure_from_the_learned_potentials": {"cell_angstrom": [10.5, 10.5, 30.0], "elements": "Si O O O O O Si O O O O O Si Si O Si O O O Si O O O Si O Si Si Si O O Si Si O Si Si Si O O O Si Si O Si O O Si O O O O O Si O Si O O O O Si O Si O Si O O O O O O O O O O O O O O O Hf Hf O O O O O Hf Hf Hf Hf O O O O O O O Hf O Hf Hf O Hf O Hf Hf O O O O O Hf O O O O O O Hf O O O Hf O O Hf Hf O Hf O O Hf O Hf Hf O Hf O O O O O O Hf Hf O O Pa Pa Pa O O O O O O O O V O O O O V O O O O O Pa Pa Pa O", "tags": "1101111100111111100001001000011101100010000010000010101010100010111001111112221212212121112122112122222122211121121221121211111222122122111222111111111111111111111111111111", "positions_angstrom": [[9.548, 1.098, 11.724], [9.094, 4.38, 11.406], [5.498, 1.942, 7.942], [5.39, 8.107, 12.09], [7.94, 1.138, 11.632], [3.672, 8.001, 10.018], [2.578, 6.885, 9.6], [1.26, 3.966, 11.965], [8.62, 5.064, 6.842], [3.021, 6.167, 8.148], [2.342, 10.434, 11.71], [6.521, 5.454, 11.224], [5.012, 8.678, 10.648], [5.525, 5.011, 12.435], [6.41, 9.457, 17.44], [8.818, 7.378, 13.456], [2.464, 5.317, 13.768], [2.45, 4.68, 5.939], [6.457, 4.384, 8.171], [3.416, 8.642, 6.403], [3.221, 0.674, 7.582], [8.287, 5.871, 9.382], [1.993, 8.897, 7.199], [6.089, 3.212, 7.12], [0.648, 9.983, 18.573], [8.752, 9.887, 7.464], [2.376, 6.126, 6.634], [6.188, 8.374, 7.954], [5.011, 3.895, 6.116], [3.549, 1.752, 10.02], [2.556, 4.929, 12.168], [3.651, 0.776, 11.312], [9.232, 0.253, 6.165], [8.138, 5.653, 10.983], [10.214, 3.803, 12.465], [0.744, 7.982, 7.726], [3.233, 3.182, 7.935], [9.786, 8.64, 7.637], [1.135, 7.592, 9.271], [7.53, 5.58, 7.958], [8.826, 3.444, 6.744], [0.48, 1.343, 7.782], [0.002, 1.269, 6.223], [3.533, 9.895, 5.373], [2.348, 6.041, 10.972], [3.462, 3.5, 6.336], [7.404, 2.807, 6.272], [4.726, 8.61, 7.336], [8.807, 0.345, 8.784], [3.287, 2.171, 5.429], [3.94, 3.561, 15.548], [3.953, 1.818, 8.484], [10.17, 10.178, 12.202], [2.821, 0.724, 5.976], [4.093, 4.408, 11.889], [9.991, 2.781, 5.816], [4.168, 1.65, 12.547], [9.069, 2.975, 8.286], [4.726, 7.689, 13.525], [6.768, 6.92, 7.536], [9.789, 1.638, 8.843], [0.836, 6.633, 6.796], [0.207, 3.608, 17.099], [7.237, 9.408, 7.29], [4.84, 10.277, 10.81], [10.265, 1.689, 10.365], [9.971, 2.233, 12.808], [3.229, 7.18, 5.722], [1.272, 0.677, 5.462], [8.615, 6.912, 11.895], [6.456, 3.909, 13.188], [6.187, 8.462, 9.562], [8.961, 3.67, 19.181], [9.023, 5.402, 21.019], [9.082, 1.846, 21.005], [10.108, 5.39, 24.578], [2.051, 5.396, 24.617], [7.619, 3.648, 22.809], [2.646, 2.027, 19.059], [0.903, 0.14, 24.198], [1.56, 10.153, 15.032], [10.146, 3.64, 22.62], [2.052, 8.889, 24.617], [3.748, 5.409, 20.875], [4.853, 5.402, 24.559], [10.253, 0.007, 20.454], [3.484, 8.894, 23.083], [10.428, 3.602, 20.529], [2.498, 5.521, 19.108], [3.782, 8.797, 20.967], [4.854, 1.901, 24.561], [1.196, 7.11, 18.886], [10.145, 7.142, 22.621], [4.894, 7.146, 22.6], [4.79, 1.454, 18.554], [6.273, 1.809, 20.699], [8.736, 5.398, 23.105], [3.044, 0.13, 19.56], [8.736, 1.898, 23.105], [0.904, 7.142, 24.2], [7.622, 7.15, 22.81], [6.144, 0.15, 24.192], [4.853, 8.899, 24.557], [2.402, 8.749, 19.263], [0.905, 3.641, 24.2], [2.365, 0.142, 22.799], [4.893, 3.645, 22.604], [2.333, 1.334, 17.127], [8.701, 0.167, 19.03], [2.998, 9.227, 17.219], [6.146, 3.649, 24.192], [6.573, 4.444, 16.341], [6.174, 9.179, 20.19], [7.293, 5.399, 24.622], [3.7, 2.104, 20.951], [2.368, 3.645, 22.802], [10.109, 8.898, 24.577], [7.74, 8.685, 18.848], [6.458, 3.729, 18.944], [2.055, 1.891, 24.617], [3.741, 7.159, 19.006], [6.146, 7.149, 24.189], [6.284, 5.407, 20.859], [9.506, 4.617, 16.745], [5.154, 7.214, 20.444], [7.7, 5.396, 19.425], [0.977, 1.85, 20.236], [3.485, 1.894, 23.085], [7.296, 1.901, 24.627], [7.618, 0.151, 22.811], [5.076, 3.694, 20.487], [7.293, 8.901, 24.623], [3.484, 5.397, 23.085], [4.891, 0.234, 20.45], [2.365, 7.145, 22.798], [8.736, 8.9, 23.103], [8.964, 8.845, 20.861], [1.113, 3.854, 18.472], [1.07, 5.291, 20.619], [4.892, 0.148, 22.604], [10.113, 1.891, 24.573], [10.144, 0.138, 22.618], [10.368, 7.111, 20.482], [7.755, 2.032, 19.369], [8.801, 0.42, 15.348], [6.513, 6.989, 18.899], [8.114, 4.306, 15.086], [5.518, 2.496, 16.833], [1.301, 9.125, 13.035], [4.485, 0.528, 15.712], [3.133, 8.108, 13.406], [2.716, 5.616, 16.792], [10.168, 2.093, 17.19], [3.707, 3.801, 18.879], [8.985, 6.994, 19.02], [8.085, 6.315, 14.45], [8.801, 8.824, 16.985], [2.647, 4.639, 15.456], [10.446, 7.623, 13.626], [6.13, 10.353, 13.56], [5.328, 8.225, 14.902], [7.276, 1.662, 17.443], [2.93, 0.024, 16.19], [8.125, 8.755, 13.887], [9.87, 4.475, 13.886], [1.26, 3.659, 15.824], [6.749, 2.143, 14.998], [1.015, 8.857, 20.801], [6.935, 9.539, 15.483], [10.062, 0.003, 16.806], [6.292, 1.673, 12.93], [5.073, 6.097, 13.531]]}, "structure_after_r2SCAN": {"cell_angstrom": [10.5, 10.5, 30.0], "elements": "Si O O O O O Si O O O O O Si Si O Si O O O Si O O O Si O Si Si Si O O Si Si O Si Si Si O O O Si Si O Si O O Si O O O O O Si O Si O O O O Si O Si O Si O O O O O O O O O O O O O O O Hf Hf O O O O O Hf Hf Hf Hf O O O O O O O Hf O Hf Hf O Hf O Hf Hf O O O O O Hf O O O O O O Hf O O O Hf O O Hf Hf O Hf O O Hf O Hf Hf O Hf O O O O O O Hf Hf O O Pa Pa Pa O O O O O O O O V O O O O V O O O O O Pa Pa Pa O", "tags": "1101111100111111100001001000011101100010000010000010101010100010111001111112221212212121112122112122222122211121121221121211111222122122111222111111111111111111111111111111", "positions_angstrom": [[9.593, 1.028, 11.706], [9.142, 4.285, 11.257], [5.498, 1.942, 7.942], [5.456, 8.027, 12.04], [7.995, 0.985, 11.582], [3.67, 8.011, 10.03], [2.589, 6.886, 9.583], [1.32, 3.818, 11.743], [8.62, 5.064, 6.842], [3.021, 6.167, 8.148], [2.409, 10.343, 11.669], [6.584, 5.42, 11.102], [5.039, 8.658, 10.64], [5.564, 4.897, 12.251], [6.471, 9.096, 17.352], [8.861, 7.262, 13.381], [2.544, 5.073, 13.616], [2.45, 4.68, 5.939], [6.457, 4.384, 8.171], [3.416, 8.642, 6.403], [3.221, 0.674, 7.582], [8.364, 5.883, 9.32], [1.993, 8.897, 7.199], [6.089, 3.212, 7.12], [0.844, 9.637, 18.342], [8.752, 9.887, 7.464], [2.376, 6.126, 6.634], [6.188, 8.374, 7.954], [5.011, 3.895, 6.116], [3.561, 1.713, 10.016], [2.609, 4.786, 12.001], [3.685, 0.745, 11.303], [9.232, 0.253, 6.165], [8.206, 5.585, 10.894], [10.288, 3.745, 12.308], [0.744, 7.982, 7.726], [3.233, 3.182, 7.935], [9.786, 8.64, 7.637], [1.144, 7.599, 9.273], [7.53, 5.58, 7.958], [8.826, 3.444, 6.744], [0.48, 1.343, 7.782], [0.002, 1.269, 6.223], [3.533, 9.895, 5.373], [2.355, 6.01, 10.934], [3.462, 3.5, 6.336], [7.404, 2.807, 6.272], [4.726, 8.61, 7.336], [8.807, 0.345, 8.784], [3.287, 2.171, 5.429], [4.146, 3.37, 15.344], [3.953, 1.818, 8.484], [10.27, 10.134, 12.187], [2.821, 0.724, 5.976], [4.148, 4.322, 11.644], [9.991, 2.781, 5.816], [4.199, 1.614, 12.539], [9.069, 2.975, 8.286], [4.782, 7.539, 13.443], [6.768, 6.92, 7.536], [9.789, 1.638, 8.843], [0.836, 6.633, 6.796], [0.401, 3.215, 16.892], [7.237, 9.408, 7.29], [4.906, 10.261, 10.844], [10.304, 1.653, 10.359], [9.928, 2.218, 12.776], [3.229, 7.18, 5.722], [1.272, 0.677, 5.462], [8.721, 6.809, 11.818], [6.493, 3.77, 12.962], [6.204, 8.457, 9.555], [9.138, 3.333, 18.932], [9.205, 5.065, 20.757], [9.262, 1.508, 20.75], [10.298, 5.049, 24.327], [2.241, 5.055, 24.366], [7.809, 3.307, 22.558], [2.828, 1.705, 18.864], [1.093, -0.201, 23.947], [1.76, 9.952, 14.848], [10.336, 3.299, 22.37], [2.242, 8.548, 24.366], [3.934, 5.058, 20.624], [5.043, 5.061, 24.308], [10.458, -0.325, 20.22], [3.674, 8.554, 22.832], [10.599, 3.273, 20.291], [2.668, 5.192, 18.871], [3.964, 8.451, 20.713], [5.044, 1.56, 24.31], [1.378, 6.787, 18.656], [10.335, 6.801, 22.37], [5.084, 6.806, 22.349], [4.922, 1.202, 18.355], [6.482, 1.439, 20.424], [8.926, 5.057, 22.854], [3.239, -0.204, 19.319], [8.926, 1.557, 22.854], [1.094, 6.802, 23.948], [7.811, 6.809, 22.558], [6.334, -0.191, 23.942], [5.043, 8.558, 24.306], [2.594, 8.42, 19.026], [1.095, 3.3, 23.949], [2.555, -0.199, 22.548], [5.083, 3.304, 22.353], [2.467, 1.022, 16.94], [8.917, -0.168, 18.772], [3.207, 8.96, 16.986], [6.336, 3.308, 23.941], [6.869, 4.282, 16.297], [6.372, 8.824, 20.026], [7.483, 5.058, 24.371], [3.891, 1.774, 20.716], [2.558, 3.304, 22.551], [10.298, 8.557, 24.326], [7.916, 8.347, 18.658], [6.639, 3.356, 18.695], [2.245, 1.55, 24.366], [3.924, 6.816, 18.754], [6.336, 6.808, 23.938], [6.472, 5.041, 20.594], [9.737, 4.258, 16.503], [5.327, 6.863, 20.204], [7.886, 5.056, 19.16], [1.164, 1.51, 20.038], [3.675, 1.553, 22.834], [7.486, 1.56, 24.376], [7.808, -0.19, 22.56], [5.26, 3.344, 20.245], [7.483, 8.56, 24.372], [3.674, 5.056, 22.834], [5.088, -0.115, 20.21], [2.555, 6.804, 22.547], [8.926, 8.559, 22.852], [9.153, 8.506, 20.602], [1.3, 3.492, 18.254], [1.25, 4.953, 20.376], [5.082, -0.193, 22.353], [10.303, 1.55, 24.322], [10.334, -0.203, 22.367], [10.55, 6.778, 20.235], [7.971, 1.665, 19.104], [9.018, 0.122, 15.218], [6.695, 6.656, 18.685], [8.286, 4.153, 14.9], [5.681, 2.371, 16.735], [1.381, 8.975, 12.907], [4.726, 0.396, 15.635], [3.186, 7.931, 13.297], [2.761, 5.308, 16.578], [10.303, 1.734, 17.064], [3.911, 3.491, 18.592], [9.17, 6.652, 18.76], [8.153, 6.164, 14.359], [8.861, 8.554, 16.76], [2.757, 4.327, 15.251], [10.475, 7.57, 13.591], [6.188, 10.297, 13.56], [5.378, 8.085, 14.813], [7.319, 1.273, 17.218], [3.167, -0.214, 16.001], [8.068, 8.591, 13.75], [10.034, 4.519, 13.691], [1.445, 3.232, 15.601], [7.005, 2.14, 14.821], [1.207, 8.53, 20.565], [7.021, 9.356, 15.438], [10.285, -0.352, 16.598], [6.344, 1.565, 12.854], [5.121, 5.948, 13.385]]}, "run_times": ["melt and quench of 2 cells with the learned potential PET-MAD, 64 runs (172 atoms): 1,989 to 6,439 s each on 4 vCPUs (AMD EPYC, Intel Xeon).", "r²SCAN relaxation, 128 runs (172 atoms): 423 to 2,079 s each on 16 vCPUs (AMD EPYC, Intel Xeon).", "HSE06 single point, 4 runs (172 atoms): 623 to 1,666 s each on 16 vCPUs (AMD EPYC, Intel Xeon)."]}